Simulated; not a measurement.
{"formula": "La5Si2BO13", "space_group": "Pm", "property": "relaxed structure and formation energy", "method": {"name": "r²SCAN", "program": "dft", "known_error": "On oxides and halides in our tests, it missed measured formation enthalpies by 0.07 eV per atom and volumes by 1% on average. Its competing phases and elements may have used any of our builds. Put on one zero, their energies agreed within 0.13 meV per atom in nine of ten, but about one magnetic run in fifty ended in another state."}, "notes": ["A learned potential took the relaxation's first steps, and DFT finished it. No distortion of lower symmetry was looked for, except any that an order of spins or orbitals brings, so the crystal may be unstable against one.", "The hull is built from a list of measured and predicted phases of these elements, in the same method. Most of those were relaxed by a learned potential and then loosely by DFT, which in a few left the potential's cell as it was.", "A label such as La1 counts that element's sites, in the structure's order.", "Our list of phases has no other structure of this formula, so none was compared.", "The relaxed crystal is itself among the listed phases, one from the Materials Project.", "The gap in r²SCAN is typically 20 to 30% too narrow, by our tests."], "values": {"formation_energy_eV_per_atom": -3.536, "energy_above_hull_meV_per_atom": 5, "cohesive_energy_eV_per_atom": 6.97, "band_gap_eV": 4.88, "gap_is_direct": false, "least_direct_gap_eV": 4.89, "density_g_per_cm3": 5.63, "volume_Å3_per_atom": 13.61, "magnetic_order": "none", "dimensions_of_bonding": 3, "is_polar": true, "nearest_neighbours_Å": {"B–O": 1.48, "Si–O": 1.61, "La–O": 2.29}, "neighbours": {"La1, La2 and La6": "7 O at 2.29 to 2.83 Å [more O from 3.17 Å]", "La3 and La5": "7 O at 2.33 to 2.67 Å [distorted LaO₇ pentagonal bipyramid; 3 more O at 3.42 to 3.46 Å]", "La4": "7 O (6 at 2.30 to 2.52 and 1 at 2.90 Å) [distorted LaO₇ pentagonal bipyramid; 2 more O at 3.53 Å]", "La7 and La8": "9 O at 2.45 to 2.87 Å", "Si1, Si2, Si3 and Si4": "4 O at 1.61 to 1.63 Å [SiO₄ tetrahedron, angles 106 to 113°]", "B1 and B2": "4 O at 1.48 to 1.52 Å", "O1 and O11": "1 Si at 1.61 to 1.63 Å and 3 La (2 at 2.47 and 1 at 2.83 to 2.90 Å)", "O2 and O9": "3 La at 2.29 to 2.33 Å", "O3, O5, O6, O8, O10, O14 and O18": "1 Si at 1.62 to 1.63 Å and 3 La at 2.43 to 2.75 Å", "O4, O7, O12, O13 and O19": "1 B at 1.48 to 1.52 Å and 3 La at 2.45 to 2.71 Å", "O15, O16 and O17": "1 Si at 1.62 to 1.63 Å and 3 La at 2.43 to 2.87 Å", "O20": "1 B at 1.51 Å and 3 La (1 at 2.48, 1 at 2.55 and 1 at 2.85 Å)"}, "shortest_distances_of_other_pairs_Å": {"La–B": 3.03, "La–Si": 3.17, "La–La": 3.59}, "lowest_mixture_of_other_formulas": [{"formula": "La2SiO5", "space_group": "P2_1/c", "share_of_atoms": 0.762, "formation_energy_eV_per_atom": -3.604, "structure_is_from": "the Materials Project"}, {"formula": "LaBO3", "space_group": "Pnma", "share_of_atoms": 0.238, "formation_energy_eV_per_atom": -3.343, "structure_is_from": "the Materials Project"}], "energy_above_that_mixture_meV_per_atom": 5}, "structure": {"cell": {"a": 9.532, "b": 7.235, "c": 9.552, "beta": 119.79}, "sites": [["La", "1a", 0, 0, 0], ["La", "1a", 0.2045, 0, 0.7482], ["La", "1a", 0.4925, 0, 0.242], ["La", "1b", 0.2357, 0.5, 0.2309], ["La", "1b", 0.4816, 0.5, 0.9836], ["La", "1b", 0.987, 0.5, 0.7752], ["La", "2c", 0.5872, 0.2482, 0.6713], ["La", "2c", 0.9033, 0.2518, 0.3283], ["Si", "1a", 0.2735, 0, 0.4053], ["Si", "1a", 0.6016, 0, 0.9648], ["Si", "1b", 0.2077, 0.5, 0.5978], ["Si", "1b", 0.6444, 0.5, 0.3704], ["B", "1a", 0.8347, 0, 0.6261], ["B", "1b", 0.8706, 0.5, 0.0316], ["O", "1a", 0.0781, 0, 0.3267], ["O", "1a", 0.2437, 0, 0.005], ["O", "1a", 0.3679, 0, 0.6011], ["O", "1a", 0.6533, 0, 0.5385], ["O", "1a", 0.7064, 0, 0.8729], ["O", "1a", 0.7216, 0, 0.1587], ["O", "1a", 0.8981, 0, 0.5121], ["O", "1b", 0.1116, 0.5, 0.4014], ["O", "1b", 0.2424, 0.5, 0.9933], ["O", "1b", 0.4021, 0.5, 0.6736], ["O", "1b", 0.5701, 0.5, 0.4895], ["O", "1b", 0.7567, 0.5, 0.8525], ["O", "1b", 0.7804, 0.5, 0.123], ["O", "1b", 0.8406, 0.5, 0.4707], ["O", "2c", 0.1453, 0.318, 0.651], ["O", "2c", 0.3331, 0.1821, 0.348], ["O", "2c", 0.4879, 0.182, 0.906], ["O", "2c", 0.5901, 0.319, 0.2537], ["O", "2c", 0.8906, 0.1686, 0.7346], ["O", "2c", 0.9766, 0.3308, 0.0794]], "relaxed_in": "r²SCAN", "before_relaxation": {"source": "a calculated one from the Materials Project", "space_group": "Pm", "cell": {"a": 9.606, "b": 7.254, "c": 9.612, "beta": 119.88}, "sites": [["La", "1a", 0, 0, 0], ["La", "1a", 0.211, 0, 0.752], ["La", "1a", 0.4893, 0, 0.2426], ["La", "1b", 0.2329, 0.5, 0.2335], ["La", "1b", 0.4792, 0.5, 0.9882], ["La", "1b", 0.9879, 0.5, 0.7768], ["La", "2c", 0.5893, 0.2484, 0.6738], ["La", "2c", 0.9039, 0.2521, 0.3306], ["Si", "1a", 0.2719, 0, 0.4051], ["Si", "1a", 0.6055, 0, 0.9688], ["Si", "1b", 0.2102, 0.5, 0.6021], ["Si", "1b", 0.6409, 0.5, 0.3718], ["B", "1a", 0.8367, 0, 0.6292], ["B", "1b", 0.8701, 0.5, 0.0355], ["O", "1a", 0.0766, 0, 0.3284], ["O", "1a", 0.2432, 0, 0.0049], ["O", "1a", 0.3692, 0, 0.6023], ["O", "1a", 0.6547, 0, 0.5391], ["O", "1a", 0.7084, 0, 0.8745], ["O", "1a", 0.7263, 0, 0.1636], ["O", "1a", 0.9046, 0, 0.5194], ["O", "1b", 0.111, 0.5, 0.4045], ["O", "1b", 0.2405, 0.5, 0.9976], ["O", "1b", 0.4045, 0.5, 0.6761], ["O", "1b", 0.5668, 0.5, 0.4912], ["O", "1b", 0.7597, 0.5, 0.8548], ["O", "1b", 0.7771, 0.5, 0.1245], ["O", "1b", 0.8384, 0.5, 0.472], ["O", "2c", 0.1482, 0.3173, 0.6568], ["O", "2c", 0.3309, 0.1827, 0.3462], ["O", "2c", 0.4915, 0.1833, 0.9103], ["O", "2c", 0.585, 0.318, 0.2541], ["O", "2c", 0.8899, 0.17, 0.7384], ["O", "2c", 0.976, 0.3297, 0.0863]]}}, "notes_on_the_results": {"notes": ["Through its 7 to 9 O, each La shares faces with 0 to 2 La, edges with 4 to 6 La, 0 to 2 Si and 0 to 1 B, and corners with 0 to 6 La, 1 to 4 Si and 0 to 3 B. Through its 4 O, each Si shares edges with 3 La, and corners with 6 La. Through its 4 O, each B shares edges with 3 La, and corners with 6 La.", "The formation energy is relative to double hcp La, diamond Si, α-rhombohedral B and O₂ molecules.", "No moments survive from a start with parallel spins.", "The band gap is indirect, from the zone-boundary point k = (0, 0, 0.5) to Γ. The least direct gap lies at Γ. Here k is in the reciprocal axes of the conventional cell."]}, "run_times": {"relaxation_and_ground_state": ["The learned potential PET-MAD, first guess at the structure, which DFT may not use (42 atoms): 40 s on 4 vCPUs (AMD EPYC).", "r²SCAN single point, 2 runs (42 atoms): 23 s (80 k-points) and 25 s (24 k-points, spin-polarised) on 16 vCPUs (AMD EPYC).", "r²SCAN relaxation (42 atoms, 24 k-points, 6 steps): 26 s on 16 vCPUs (AMD EPYC).", "r²SCAN single point with band energies, 2 runs (42 atoms, 24 k-points): 32 s (bands at 22 k-points) and 45 s (bands at 68 k-points) on 16 vCPUs (AMD EPYC).", "Together these used 43 vCPU-minutes."]}}